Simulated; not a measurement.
{"formula": "Sr4Fe2WMoO12", "space_group": "P-1", "property": "altermagnetism and spin splitting", "method": {"name": "r²SCAN+U (U = 2.5 eV on Fe, 3 eV on W and 2.7 eV on Mo)", "program": "dft", "known_error": "Its classing of a given order agreed with a second analysis for all 137 antiferromagnets in our tests, so it is as sure as the calculated order and structure."}, "notes": ["The values leave out spin–orbit coupling.", "The remaining notes are on the crystal's structure and ground state.", "The gap in r²SCAN+U may be too narrow, but a U on Mo or W can also open a gap in a crystal that is really a metal.", "r²SCAN+U can choose the wrong magnetic order, or give one to a crystal that really has none."], "structure": {"cell": {"a": 5.577, "b": 5.627, "c": 9.659, "alpha": 89.69, "beta": 73.44, "gamma": 60.22}, "sites": [["Sr", "2i", 0.2462, 0.3732, 0.1329], ["Sr", "2i", 0.2526, 0.8708, 0.6183], ["Fe", "2i", 0.494, 0.7553, 0.2572], ["W", "1a", 0, 0, 0], ["Mo", "1g", 0, 0.5, 0.5], ["O", "2i", 0.2436, 0.326, 0.628], ["O", "2i", 0.2444, 0.8263, 0.119], ["O", "2i", 0.2129, 0.655, 0.8678], ["O", "2i", 0.22, 0.1288, 0.361], ["O", "2i", 0.2678, 0.1097, 0.8936], ["O", "2i", 0.2885, 0.5931, 0.3829]], "relaxed_in": "r²SCAN+U (U = 2.5 eV on Fe, 3 eV on W and 2.7 eV on Mo)", "starting_structure": "a calculated one from the Materials Project"}, "values": {"is_altermagnet": false, "largest_spin_moment_within_a_sphere_μB": 3.88}, "ground_state": {"method": "r²SCAN+U", "program": "dft", "energy_above_hull_meV_per_atom": 1, "magnetic_order": "antiferromagnetic"}, "notes_on_the_results": {"notes": ["In the calculated order, spins are opposed in all of the Fe–Mo pairs at 3.90 Å and in all at 3.92 Å. The real crystal's pattern can be another.", "It isn't an altermagnet, since a translation takes one spin's atoms to the other's, which makes the two spins' bands the same at every k-point. None of the orders that were searched is one."]}}